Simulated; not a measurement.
{"step": "Ir(C2H4)2(acac)* → Ir(C2H4)(acac)* + C2H4*", "covered_by": "CO*, 9 in the cell, or 5.6 a nm²", "abbreviations": {"acac": "acetylacetonate, C5H7O2"}, "face": "Ir(111)", "about": "Part of a network of reactions for the thermal atomic layer deposition of Ir on itself. The slab was cut from the crystal at rev-vdW-DF2's lattice (a = 3.859 Å), and is 11.1 Å thick, with its lowest 67% of atoms held. In rev-vdW-DF2's tests of this slab with Cl, CO and an adatom, a finer k-mesh than the energies' moved an energy of adsorption by up to 0.02 eV (1.0%), a wider cell (where the site was the same) by 0.05 eV (2.3%), and more held layers by 0.06 eV (2.9%), where the percentages are of those energies' mean size.", "method": "Plane-wave PAW DFT in our DFT code. rev-vdW-DF2 made the structures and vibrations, from starts that learned potentials proposed, and r²SCAN+rVV10, optB88-vdW and RPBE are single points on those structures. optB88-vdW is close kin to rev-vdW-DF2, so their agreement shows little. RPBE has no dispersion, so it binds large fragments too weakly, to the slab and to each other. A star marks what is adsorbed. Energies are electronic, with no zero-point energy unless they say so. PET-MAD ran with D3 dispersion. The slab is Ir150, with its lowest 100 atoms held, in a cell of 1.61 nm² by 30 Å, with a dipole correction. Its k-mesh is 2×2 shifted for structures and 3×3 shifted for energies, which are extrapolated from a Gaussian smearing of 0.2 eV. Each energy had a search for lower electronic states. rev-vdW-DF2's also tested for a magnet, and the other methods have spin only where it found one. In a bond or a structure the slab's atoms are marked (s) and the layer's (l), and z is from the slab's highest atom under the layer alone. Atoms count as bonded within 1.22 times the sum of their covalent radii plus 0.1 Å, and hollows of different stacking aren't told apart. Wavenumbers are with the slab held still, so by the reduced mass the stretch of a bond to one of its atoms is too low, by up to about half where that atom is much the lighter. The layer is held still too, so the stretch of a heavy atom's bond to one of its light atoms can be several times too low. The layer's copies are spectators, and whatever the equation names is added to them. Every structure has that same count, which stay whole on the slab but are arranged anew, and its energy is taken against the layer alone, as its own search arranged it, which needn't be the lowest way. What is added can squeeze the spectators into the rest of a small cell, which can cost more than on a wide face at this coverage. Only a metal atom that is added, bare or in a complex, may bond to spectators, and not if one of its ligands is their like. Any other bond to one counts as another species, and so as another step. Whether such a layer would form, or last at a process's temperature, isn't tested here. Each reactant and product is at its lowest found, in a cell of its own with the whole layer. But Ir(C2H4)2(acac)* was sought by landing the free molecule, so a lower form may lie behind a barrier. A path may pass through such a form, and the values still count from the given one.", "the_layer_alone_in_rev-vdW-DF2": {"copies_by_their_bonds": {"C to 1 Ir": 9}}, "search": "The learned potential PET-MAD began 32 scans, tried tops in 128 further arrangements of the spectators, and refined the lowest. DFT tried 3 of its lowest paths, and a lower one may exist. Moves between sites, of the spectators too, are taken to be faster than the step.", "known_errors": ["Against 15 barriers of small molecules on Ru, Rh, Ir and NiAl, derived from measurements (three are those of functionals that match molecular beams, one of them RPBE), the mean absolute error was 0.41 eV (46% of the mean size) in rev-vdW-DF2, 0.50 (55%) in r²SCAN+rVV10, 0.35 (39%) in optB88-vdW and 0.16 (18%) in RPBE. On average rev-vdW-DF2 put the 7 from the gas 0.56 eV (77%) too low, the 5 splittings on the surface 0.29 eV (31%) too low and the 3 recombinations 0.28 eV (22%) too high. In rev-vdW-DF2, 29 differences between them of over 0.2 eV (0.87 on average) were 58% off, and 86% had the right sign. So rev-vdW-DF2 missed our pass mark (0.2 eV and 25%, with differences under 50% off and 85% right in sign). RPBE met it. Trends between faces are barely tested. No measured case had a halogen, a precursor or a large ligand, or was on Mo or a silicide.", "In all 26 whole reactions that were checked against tabulated enthalpies (of metal halides, carbonyls and RuO₄), all four methods put the way from the gaseous precursor to the film too far uphill, by a mean 1.6 to 1.9 eV a molecule (47% to 57% of the mean size). Their spread doesn't show this error, and how it's shared among the steps is unknown.", "That check is of clean faces. Among spectators only two values were checked, water's binding among O on Ru and CO's barrier to burning among O on Rh (with 0.44 of a layer, against the measured 0.5), and the mean absolute error was 0.18 eV (20% of the mean size) in rev-vdW-DF2, 0.33 (37%) in r²SCAN+rVV10, 0.18 (21%) in optB88-vdW and 0.27 (30%) in RPBE. These are too few for a pass.", "A lower arrangement may exist. A fragment that is no step's reactant has seldom had such a start.", "Of 161 random states and tops on covered faces, a search twice as long from another seed found one lower by over 0.1 eV for 29 (18%), by 1.12 eV at most, and only a higher one for 25. It found one for 1 of the 2 that had none.", "In 14 random cases with no spin in the narrower cells, VASP's r²SCAN+rVV10 gave the saddles' heights over their two ends within 0.008 eV of this program's on average (1.0% of their mean size), and 0.04 eV at worst."], "outcome": "The top is a saddle that was converged on DFT's forces, with a negative curvature along its mode. DFT relaxations from its two sides gave the structures before and after it. Those could stop at 0.05 eV/Å, so either may be a shelf and no true minimum.", "top_above_the_reactants_eV": {"covered": {"rev-vdW-DF2": 0.66, "r²SCAN+rVV10": 0.66, "optB88-vdW": 0.66, "RPBE": 0.6, "range": "0.06 eV, 9% of their mean size (0.00 eV without RPBE)"}, "clean": {"rev-vdW-DF2": 0.41, "r²SCAN+rVV10": 0.39, "optB88-vdW": 0.46, "RPBE": 0.54}}, "top_above_the_free_molecule_eV": {"covered": {"rev-vdW-DF2": -0.96, "r²SCAN+rVV10": -1.59, "optB88-vdW": -1.03, "RPBE": 2.9, "range": "4.49 eV, 277% of their mean size (0.63 eV without RPBE)", "signs": "differ, but only by RPBE's"}, "clean": {"rev-vdW-DF2": -2.07, "r²SCAN+rVV10": -2.67, "optB88-vdW": -2.02, "RPBE": 0.87}}, "rise_of_the_top_from_the_clean_face_eV": {"rev-vdW-DF2": 1.11, "r²SCAN+rVV10": 1.08, "optB88-vdW": 0.99, "RPBE": 2.03, "range": "1.04 eV, 80% of their mean size (0.12 eV without RPBE)", "signs": "agree"}, "entrance": "PET-MAD pressed the molecule through the layer onto the slab and lifted it off in several ways, and DFT relaxed only the highest point of the lowest one or two, with the height of its centre held and springs that keep its bonds from stretching far, which can raise it. A point whose layer then moved by over 0.8 Å is passed over, so the easiest way in may be lower. It lay 4.1 Å from the slab, and at -0.54 eV against the free molecule in rev-vdW-DF2. So no clear barrier over the gas was seen, but the potential may hide one further in. The layer moved by up to 0.3 Å in that relaxation, so a point further in may lie higher.", "rates": {"about": "By transition-state theory, at kT/h over the highest in free energy of the top and the two sides, with no tunnelling, diffusion or count of equivalent paths. Where two fragments meet, a constant is per site, and is to be multiplied by both coverages. The adsorbate's atoms vibrate harmonically on a rigid slab, with imaginary modes and those under 50 cm⁻¹ raised to that, which understates the entropy of what is loosely bound. They leave out the layer's own vibrations and the entropy of its arrangements. The products apart have no energy here, so no rise to them is counted.", "°C": [200, 300, 400], "forward": {"rev-vdW-DF2_zero_point_change_to_the_top_eV": -0.03, "rev-vdW-DF2_prefactor_over_the_top_at_300_°C_per_s": "1.1e+13", "log10_rate_constant_per_s": {"rev-vdW-DF2": [6.3, 7.5, 8.4], "r²SCAN+rVV10": [6.2, 7.5, 8.3], "optB88-vdW": [6.3, 7.5, 8.4], "RPBE": [6.9, 8.0, 8.8], "range": [0.7, 0.5, 0.5], "range_without_RPBE": [0.1, 0.0, 0.1]}}, "from_the_gas": {"about": "Of an ideal gas that is trapped at every collision, and then either leaves or takes this step, on 15 sites a nm². It assumes a free way to where the path begins, which may be a ready hole in the layer, so the real chance may be orders of magnitude lower.", "collisions_per_site_and_s_at_10_Pa": [4300.0, 3900.0, 3600.0], "log10_chance_per_collision_if_the_way_in_is_free": {"rev-vdW-DF2": [0.0, 0.0, -0.4], "r²SCAN+rVV10": [0.0, 0.0, 0.0], "optB88-vdW": [0.0, 0.0, -0.1], "RPBE": [-38.4, -32.9, -29.0], "range": [38.4, 32.9, 29.0], "range_without_RPBE": [0.0, 0.0, 0.4]}}}, "in_rev-vdW-DF2": {"apart": {"Ir(C2H4)2(acac)*": "Ir to 3 Ir; C to 1 Ir (×2)"}, "along_the_path": {"before": {"eV_against_the_top_on_the_structures_mesh": -0.65, "parting_Ir1–C11_Å": 2.1, "bonded": "Ir to 3 Ir; C to 1 Ir (×2)"}, "top": {"eV_against_the_top_on_the_structures_mesh": 0.0, "parting_Ir1–C11_Å": 2.36, "bonded": "Ir to 3 Ir; C to 1 Ir (×3)"}, "after": {"eV_against_the_top_on_the_structures_mesh": -0.38, "parting_Ir1–C11_Å": 3.16, "bonded": "Ir to 3 Ir; C to 1 Ir (×3)"}}, "at_the_top": {"bonds_to_the_slab_Å": {"Ir1–Ir(s)": [2.61, 2.64, 2.99], "C8–Ir(s)": [2.1], "C11–Ir(s)": [2.46], "C20–Ir(s)": [2.21]}, "own_bonds_Å": {"Ir1–C2": 2.19, "Ir1–C5": 2.17, "C2–C5": 1.42, "Ir1–C11": 2.36, "C8–C11": 1.48, "C14–C18": 1.5, "Ir1–O19": 2.21, "C18–O19": 1.25, "C18–C20": 1.48, "C20–C22": 1.46, "C22–C23": 1.49, "Ir1–O27": 2.1, "C22–O27": 1.27}, "bader_charge_e": 0.31, "bader_charges_e": {"Ir1": 0.64, "C2": -0.1, "C5": -0.08, "C8": -0.11, "C11": -0.17, "C14": 0.01, "C18": 0.84, "O19": -1.08, "C20": -0.11, "C22": 0.78, "C23": 0.01, "O27": -1.05}, "work_function_eV": {"the_layer_alone": 6.1, "with_it": 5.01}, "wavenumbers_cm-1": "141i 40 70 79 104 117 124 128 138 145 157 163 184 196 208 222 231 257 279 291 307 357 394 465 472 479 498 574 618 667 675 732 774 804 848 886 896 909 954 959 969 971 983 992 998 1039 1040 1105 1159 1178 1188 1212 1224 1313 1327 1344 1369 1392 1398 1403 1411 1418 1420 1470 1485 1538 2932 2935 2937 2970 2977 3000 3007 3016 3020 3036 3085 3091 3097 3108 3120", "to_the_nearest_spectators_Å": ["H15–O(l) 2.33", "H24–O(l) 2.34", "H24–O(l) 2.60"], "structure_Å": "Ir1 0.00 0.00 1.97; C2 0.93 -0.10 3.95; H3 0.89 0.86 4.48; H4 0.52 -0.94 4.50; C5 1.91 -0.32 2.95; H6 2.26 -1.34 2.75; H7 2.64 0.45 2.71; C8 0.02 3.63 1.94; H9 -0.94 4.10 2.19; H10 0.85 4.33 2.12; C11 0.23 2.29 2.51; H12 1.25 2.19 2.89; H13 -0.57 2.05 3.22; C14 -4.20 -0.40 3.45; H15 -4.25 0.60 3.90; H16 -4.33 -1.17 4.23; H17 -5.03 -0.54 2.73; C18 -2.89 -0.62 2.77; O19 -1.98 0.23 2.92; C20 -2.70 -1.94 2.13; H21 -3.56 -2.58 2.36; C22 -1.46 -2.55 2.61; C23 -1.57 -3.83 3.39; H24 -0.60 -4.27 3.60; H25 -2.08 -3.60 4.34; H26 -2.22 -4.53 2.85; O27 -0.33 -1.99 2.55; Ir(s) 1.46 0.33 -0.20; Ir(s) -1.31 0.34 -0.26; Ir(s) 0.09 -1.99 -0.26; Ir(s) 0.07 2.65 0.09; Ir(s) -2.64 -2.01 -0.08; O(l) -5.42 2.37 2.95; O(l) 1.64 -4.10 2.95; O(l) -0.08 -6.73 2.95"}}, "notes": ["Ir(C2H4)2(acac)* is bound differently on the clean face (Ir to 3 Ir; C to 1 Ir (×2); O to 1 Ir), so the two faces' values are of unlike states.", "On the clean face, the reactants are still whole on both sides of the saddle, so it only changes how they're bound.", "The two faces' tops are bound in unlike ways, so their difference includes a change of path.", "In RPBE the reactant lies above the free molecule at this structure, so barriers and rates from that state mean little there."], "doubts": ["Some of these results are doubtful; see the notes after them."], "notes_on_the_results": {"doubts": ["On PET-MAD 23 of 112 starts of Ir(C2H4)2(acac)* on the clean face broke up, so it may split as it lands. Its state is only the lowest that stayed whole."]}, "run_times": ["a search for a fragment's layers with the learned potential PET-MAD (212 atoms): 5,103 s on 16 vCPUs (AMD EPYC).", "anneals by molecular dynamics, and relaxations with a learned potential, and not DFT (168 atoms): 141 s on one shared H100.", "relaxations with a learned potential, and not DFT (168 atoms): 1 s on one shared H100.", "rev-vdW-DF2 relaxation of a slab in our DFT code, 4 runs (168 atoms): 200 to 463 s each on 16 vCPUs (AMD EPYC, Intel Xeon).", "a run of our DFT code that needed more memory, 3 runs (168 to 195 atoms): 261 to 694 s each on 16 vCPUs (AMD EPYC, Intel Xeon).", "rev-vdW-DF2 single point on a slab in our DFT code, with a search for lower electronic states, 3 runs (168 to 195 atoms): 722 to 1,520 s each on 32 vCPUs (AMD EPYC, Intel Xeon).", "a search for a fragment's poses with the learned potential PET-MAD (177 atoms): 3,212 s on 16 vCPUs (AMD EPYC).", "a search for a step's saddles with the learned potential PET-MAD, 2 runs (177 to 195 atoms): 5,527 to 5,672 s each on 16 vCPUs (AMD EPYC).", "a search for a fragment's poses among spectators with the learned potential PET-MAD (195 atoms): 2,280 s on 16 vCPUs (Intel Xeon).", "rev-vdW-DF2 search for a saddle and its ends in our DFT code, with the learned potential PET-MAD choosing the steps (195 atoms): 3,986 s on 16 vCPUs (AMD EPYC).", "r²SCAN+rVV10 single point on a slab in our DFT code, with a search for lower electronic states, 2 runs (168 to 195 atoms): 779 to 980 s each on 16 vCPUs (AMD EPYC, Intel Xeon).", "optB88-vdW single point on a slab in our DFT code, with a search for lower electronic states, 2 runs (168 to 195 atoms): 270 to 556 s each on 16 vCPUs (AMD EPYC, Intel Xeon).", "RPBE single point on a slab in our DFT code, with a search for lower electronic states, 2 runs (168 to 195 atoms): 236 to 257 s each on 16 vCPUs (AMD EPYC, Intel Xeon).", "rev-vdW-DF2 single point on a slab in our DFT code, with a search for lower electronic states (168 atoms): 275 s on 16 vCPUs (Intel Xeon).", "rev-vdW-DF2 force constants of an adsorbate by finite differences in our DFT code, 5 runs (195 atoms): 1,817 to 4,082 s each on 16 vCPUs (AMD EPYC, Intel Xeon)."]}